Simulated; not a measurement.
{"formula": "Fe2CoPd9", "space_group": "P4/mmm", "property": "magnetocrystalline anisotropy and orbital moments", "method": {"name": "r²SCAN with spin–orbit coupling, in the projected form, by second variation, summed by tetrahedra", "program": "dft", "known_error": "On 20 ferromagnetic metals in our tests, given their measured structures and orders, it had the measured easy direction for 16 and the anisotropy constant within a factor of two for 10, but another order can reverse its sign. r²SCAN has no unique form for spins that can tilt. On 60 random magnets with small cells, in the DFT code but with smearing, older PAW data and coarser k-meshes, the spin–orbit part in its multicollinear form, which we trust less, differed from the projected form's by a median of 21%, and had the other sign for 6. In the projected form, second variation came within 10% of self-consistent runs for 56 of the 58 of those that had both."}, "notes": ["The anisotropy field is 2K/M, the magnetic hardness is √(K/μ₀M²), and the bound on the energy product is for a coercivity as large as that field.", "The anisotropy is for 0 K, and includes the dipolar energy. We haven't tested the orbital moments against measurements.", "An element's sites are numbered as they come in the structure.", "The remaining notes are on the crystal's structure and ground state.", "r²SCAN puts the magnetic metals Cr, Fe and Co too low in energy beside many of their compounds, so one that has been made can seem unstable, most of all where that element is among its competing phases.", "r²SCAN can give a metal moments that are too large, or that the real one lacks, and can choose the wrong order."], "structure": {"cell": {"a": 3.849, "c": 11.617}, "sites": [["Fe", "2g", 0, 0, 0.3324], ["Co", "1a", 0, 0, 0], ["Pd", "1c", 0.5, 0.5, 0], ["Pd", "2e", 0, 0.5, 0.5], ["Pd", "2h", 0.5, 0.5, 0.3338], ["Pd", "4i", 0, 0.5, 0.1677]], "relaxed_in": "r²SCAN", "starting_structure": "a calculated one from the Alexandria database"}, "values": {"anisotropy_constant_MJ_per_m3": 0.44, "anisotropy_energy_meV_per_magnetic_atom": 0.16, "easy_axis": "c", "direction_is_clear_of_the_k_point_error": true, "anisotropy_field_T": 1.3, "magnetic_hardness_parameter": 0.9, "bound_on_the_energy_product_kJ_per_m3": 134, "spin_magnetisation_T": 0.82, "orbital_moments_μB": {"spins along c": {"Fe": 0.066, "Co": 0.1, "Pd1": 0.041, "Pd2": 0.034, "Pd3": 0.038, "Pd4": 0.033}, "spins along a": {"Fe": 0.064, "Co": 0.095, "Pd1": 0.041, "Pd2": 0.036, "Pd3": 0.036, "Pd4": 0.033}}}, "ground_state": {"method": "r²SCAN", "program": "dft", "energy_above_hull_meV_per_atom": 30, "magnetic_order": "ferromagnetic"}, "notes_on_the_results": {"notes": ["Spin–orbit coupling is added to the collinear state by second variation. In r²SCAN the spin moments within atomic spheres are Fe 3.57, Co 2.37, Pd1 0.34, Pd2 0.36, Pd3 0.36, Pd4 0.34 μB. The magnetic atoms are taken to be those of Fe and Co.", "The easy axis is c. Spins at right angles to it, along a, cost 0.156 meV per magnetic atom more, so K = 0.44 MJ/m³, to within about 0.03 from the k-points and how they are summed.", "In meV per magnetic atom, the energy along a less that along c is made of +0.160 from spin–orbit coupling in second variation with smearing, +0.000 from removing the smearing and −0.003 from the dipolar fields between the atoms (without a sample's shape). Half the change in each element's spin–orbit energy is Fe +0.017, Co +0.026, Pd +0.117. That splits what two elements cause together equally between them, and would add up to the first part if second order were exact.", "Orbital moments are means over a site's atoms, projected on orthogonalised (Löwdin) atomic orbitals, in second variation, and positive where parallel to the atom's spin.", "The dipolar part is summed over the spin density of the run without spin–orbit coupling. It leaves out each atom's field on itself, taking an atom to be all the points that lie nearest to it.", "In its projected form, r²SCAN sees the spin density only along the direction that is being tested, so a tilt of the spins away from that direction has no exchange field.", "The finest k-mesh has 2,304 points. The directions' energies are summed on it by tetrahedra, which have no smearing but converge more slowly with the k-mesh. The density, the spin and orbital moments and the elements' shares have a Gaussian smearing of 0.1 eV. The PAW data and the cutoff, of 561 eV, are the defaults of the DFT code."]}, "run_times": {"this_property": ["r²SCAN single point (12 atoms, 288 k-points, spin-polarised): 67 s on 4 vCPUs (Intel Xeon).", "NumPy and SciPy, dipolar sum over the spin density: 9 s on 4 vCPUs (Intel Xeon).", "r²SCAN single point with force-theorem magnetic anisotropy, continued from the converged state (12 atoms, 288 k-points, 2,304-point k-mesh for the non-self-consistent bands, spin-polarised): 10 min on 4 vCPUs (Intel Xeon).", "Together these used 46 vCPU-minutes."]}}